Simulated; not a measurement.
{"formula": "AcFeTh2N5", "space_group": "I4/mcm", "property": "relaxed structure and formation energy", "method": {"name": "r²SCAN", "program": "our DFT code", "known_error": "On magnetic metals in our tests, it missed measured formation enthalpies by 0.08 eV per atom and volumes by 2% on average."}, "notes": ["A learned potential took the relaxation's first steps, and DFT finished it. No distortion of lower symmetry was looked for, except any that an order of spins or orbitals brings, so the crystal may be unstable against one.", "The values with spin–orbit coupling rest on a further run, with no atom moved and the spins started along c. All the others leave it out. In our tests on ThN and ThTe, the coupling raised the formation energy by 0.01 eV per atom in our DFT code, but by 0.06 and 0.03 in VASP.", "The hull is built from a list of measured and predicted phases of these elements, in the same method. Most of those were relaxed by a learned potential and then loosely by DFT, which in a few left the potential's cell as it was.", "In our tests the cohesive energies of 22 transition metals missed by 0.4 eV per atom on average, and a compound carries its elements' errors in proportion.", "In our tests the cohesive energies of Th to Cm missed by up to 1 eV per atom.", "A label such as N1 counts that element's sites, in the structure's order.", "Our list of phases has no other structure of this formula, so none was compared.", "r²SCAN can give a metal moments that are too large, or that the real one lacks, and can choose the wrong order."], "caution": "Some of these results are doubtful; see the notes after them.", "structure": {"cell": {"a": 6.869, "c": 11.387}, "sites": [["Fe", "4b", 0, 0.5, 0.25], ["Ac", "4a", 0, 0, 0.25], ["Th", "8h", 0.1768, 0.6768, 0], ["N", "4c", 0, 0, 0], ["N", "16l", 0.1411, 0.6411, 0.3598]], "relaxed_in": "r²SCAN", "before_relaxation": {"source": "a calculated one from the Alexandria database", "space_group": "I4/mcm", "cell": {"a": 6.831, "c": 11.46}, "sites": [["Fe", "4b", 0, 0.5, 0.25], ["Ac", "4a", 0, 0, 0.25], ["Th", "8h", 0.1779, 0.6779, 0], ["N", "4c", 0, 0, 0], ["N", "16l", 0.1368, 0.6368, 0.36]]}}, "values": {"formation_energy_eV_per_atom": -1.337, "energy_above_hull_meV_per_atom": 35, "cohesive_energy_eV_per_atom": 6.23, "band_gap_eV": 0.0, "states_at_fermi_level_per_eV_per_atom": 0.22, "unenhanced_sommerfeld_coefficient_mJ_per_K2_per_mol_of_atoms": 0.52, "density_g_per_cm3": 10.1, "volume_Å3_per_atom": 14.93, "magnetic_order": "antiferromagnetic", "kind_of_order_is_decided_in_this_method": true, "net_moment_μB_per_formula_unit": 0.0, "formation_energy_with_spin_orbit_eV_per_atom": -1.335, "band_gap_with_spin_orbit_eV": 0.0, "states_at_fermi_level_with_spin_orbit_per_eV_per_atom": 0.23, "dimensions_of_bonding": 3, "is_polar": false, "nearest_neighbours_Å": {"Fe–N": 1.86, "Th–N": 2.38, "Ac–N": 2.85}, "neighbours": {"Fe": "4 N at 1.86 Å, 4 Th at 3.32 Å and 4 Ac at 3.43 Å [FeN₄ tetrahedron, angles 95 to 117°]", "Ac": "10 N (2 at 2.85 and 8 at 2.93 Å), 4 Fe at 3.43 Å and 8 Th at 3.81 Å", "Th": "8 N (2 at 2.38, 2 at 2.53 and 4 at 2.72 Å), 2 Fe at 3.32 Å, 5 Th (1 at 3.43 and 4 at 3.58 Å) and 4 Ac at 3.81 Å", "N1": "4 Th at 2.53 Å and 2 Ac at 2.85 Å", "N2": "1 Fe at 1.86 Å, 3 Th (1 at 2.38 and 2 at 2.72 Å) and 2 Ac at 2.93 Å"}, "lowest_mixture_of_other_formulas": [{"formula": "Th3N4", "space_group": "R-3m", "share_of_atoms": 0.518, "formation_energy_eV_per_atom": -1.84, "structure_is_from": "the Materials Project"}, {"formula": "AcFeN2", "space_group": "P3_121", "share_of_atoms": 0.444, "formation_energy_eV_per_atom": -0.94, "structure_is_from": "Alexandria"}, {"formula": "N2", "space_group": "Pa-3", "share_of_atoms": 0.037, "formation_energy_eV_per_atom": -0.016, "structure_is_from": "the Materials Project"}], "energy_above_that_mixture_meV_per_atom": 35}, "notes_on_the_results": {"notes": ["The states at the Fermi level are averaged over about 0.1 eV. Its bands overlap so little that this average may be what gives it most of them, so they and the Sommerfeld coefficient are only rough.", "Through its 4 N, Fe shares edges with 4 Ac and 4 Th, and corners with 4 Th. Through its 10 N, Ac shares faces with 8 Th, edges with 4 Fe and 4 Ac, and corners with 2 Ac and 8 Th. Through its 8 N, Th shares faces with 4 Ac and 5 Th, edges with 2 Fe, and corners with 2 Fe, 4 Ac and 2 Th.", "The formation energy is relative to ferromagnetic bcc Fe, fcc Ac, fcc Th and N₂ molecules.", "The relaxed crystal is itself among the listed phases, one from Alexandria.", "Actinium and thorium have no stable isotopes, so this crystal is radioactive.", "A distortion to a lower symmetry strains the crystal by up to 1.2% and shifts atoms by up to 0.03 Å, which is averaged out in the structure that is given. Before that averaging, Fe has 4 N (2 at 1.82 and 2 at 1.89 Å).", "Any gap is under 0.05 eV, as the valence and conduction bands touch or nearly do.", "With spin–orbit coupling it has no gap, as the valence and conduction bands touch. Without it there is none, as they touch."]}, "run_times": {"relaxation_and_ground_state": ["The learned potential PET-OMat, first guess at the structure, which DFT may not use (18 atoms): 11 s on 4 vCPUs (AMD EPYC).", "Our DFT code, r²SCAN single point, 8 runs (18 atoms): from 17 s (5×5×5 k-mesh, light settings) to 65 s (128 k-points, spin-polarised, light settings) on 4 vCPUs (Intel Xeon), summing to 6.3 min.", "Our DFT code, r²SCAN single point, 13 runs (spin-polarised): from 19 s (36 atoms, 64 k-points, light settings) to 5.9 min (36 atoms, 216 k-points) on 16 vCPUs, summing to 18 min.", "Our DFT code, r²SCAN relaxation, 6 runs: from 50 s (18 atoms, 144 k-points, 8 steps) to 12 min (36 atoms, 72 k-points, spin-polarised, 8 steps) on 16 vCPUs, summing to 36 min.", "Our DFT code, r²SCAN single point with band energies, 2 runs (18 atoms, 7×7×7 k-mesh, spin-polarised): 80 s (bands at 11 k-points) and 1.9 min (bands at 148 k-points) on 16 vCPUs (AMD EPYC).", "Our DFT code, r²SCAN single point with density of states (18 atoms, 75 k-points, 600-point k-mesh for the density of states, spin-polarised): 54 s on 16 vCPUs (AMD EPYC).", "Our DFT code, r²SCAN+SOC single point with density of states (18 atoms, 75 k-points, 600-point k-mesh for the density of states): 11 min on 16 vCPUs (Intel Xeon).", "Our DFT code, r²SCAN+SOC single point with band energies (18 atoms, 75 k-points, bands at 11 k-points): 4.1 min on 16 vCPUs (Intel Xeon).", "Together these used 20 vCPU-hours."]}}